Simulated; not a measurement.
{"title": "On LaF₃(0001), one La atom takes 3 OH in exchange for the surface's halide", "sort": "ligand exchange", "process": "A model of a step in thermal atomic layer etching. Materials and reagents are varied systematically, so this pair needn't be a known or workable etch.", "surface": "LaF₃(0001). The reacting atom is one of the top La atoms, chosen for its low coordination. It starts with 9 F as neighbours, of which no F is terminal.", "notation": "Each energy is that of its equation's right side less the left, so it's negative where energy is released. What isn't in square brackets is a gas.", "series": [{"series": "On fluorides and fluorinated surfaces, a metal atom takes 3 OH in exchange for the surface's halide", "what_changes": "the surface", "here": "LaF₃(0001)"}, {"series": "On LaF₃(0001), one La atom takes 3 of an anionic ligand in exchange for the surface's halide", "what_changes": "the ligand", "here": "OH"}, {"series": "On LaF₃(0001), one La atom takes one OH after another", "what_changes": "their number", "here": 3}, {"series": "On fluorides and fluorinated surfaces, a metal atom takes as many OH as its valence", "what_changes": "the surface", "here": "LaF₃(0001)"}], "method": {"slab": "The slab was cut from the crystal, at r²SCAN+rVV10's lattice, as a stoichiometric and nonpolar one whose ending the learned potential PET-MAD chose. Both its sides were relaxed in r²SCAN+rVV10 before its lowest atoms were held. For this record DFT relaxed all but the 24 held atoms of the slab's 108 (La₂₇F₈₁), in a periodic cell of 12.39 by 12.39 Å at 60° (1.33 nm²) that is 30 Å high.", "dft": "Plane-wave PAW DFT in our DFT code, with a cutoff of 570 eV (around which the plane waves fade out), the Γ point alone, Gaussian smearing of 0.02 eV and a dipole correction. Each gas is one molecule in a box, at the same cutoff. Structures were converged on r²SCAN+rVV10's own forces, to 0.03 eV/Å unless a doubt says otherwise, by our optimiser, in which a learned potential only chooses the next point. Each energy is then a single point with a search for lower electronic states, magnetic ones included. The values in HSE06-D3(BJ), rev-vdW-DF2, RPBE and ωB97M-V are such single points on r²SCAN+rVV10's structures, and not those methods' own minima or saddles. RPBE has no dispersion term, so can put a state that dispersion binds, as it does a large adsorbed molecule, far too high.", "search": "Each changed surface was searched with the potential PET-MAD-S 1.6, learned from r²SCAN without spin, with D3(BJ) added, in 432 to 480 relaxations from random starts, short hot dynamics, ligands placed anew and hops of anions. Only forms in which every ligand is whole and bonded to the reacting atom, and no other metal atom has moved by over 1.6 Å, were counted. Those counts include a deeper search, from new starts and with more moves of anions, for the surface with 2 OH on its La atom and 2 F fewer, the surface with 3 OH on its La atom and 3 F fewer and the surface without its La atom and 3 F. The vacancy was also searched without the limit on moves, which gained 0.1 eV at most. Molecules' shapes and spins were searched with the learned potential OrbMol-v2. DFT relaxed the lowest one or few of each, and its own lowest is given. A lower form may exist.", "crystal": "The bulk crystal is LaF₃ in the space group P-3c1, relaxed in r²SCAN+rVV10, with a 4×4×3 mesh of k-points."}, "known_errors": ["This sort missed our check against the temperatures at which chlorosilanes and TiCl₄ begin to etch fluoride powders, which tests only an order. Over 17 cases, the energy of an atom's whole removal from one flat face in r²SCAN+rVV10 put 28 of 38 like pairs (74%) in the measured order, where the mark was 75% and chance gives 50%. Those cases rest on seven slabs, and no other ligand or sort of surface was tested.", "A search with twice the effort and another seed led DFT to a form of one of the changed surfaces over 0.1 eV lower in 11 of 46 repeated cases (by up to 1.33 eV). Those repeats were made without any deeper search. On halides, slabs with 1.5 to 2.1 times the atoms changed 12 cases' energies by 0.076 eV on average (2.1% of their mean size), and by at most 0.22. VASP, on the same structures and where it found the same total moments, changed 26 cases' energies by 0.035 eV on average (1.3% of their mean size), and by at most 0.18. A finer k-mesh changed 24 cases' energies by 0.007 eV on average (0.2% of their mean size), and by at most 0.08.", "With two or more ligands on the atom, one search alone can miss a far lower form. ", "Molecules and crystals passed our check of the changes between like cases, against measured or tabulated enthalpies, which include the vibrations that these energies lack. r²SCAN+rVV10's mean errors, with their shares of the enthalpies' mean size, were 0.17 eV (5%) for 19 sublimations of halides, 0.10 eV (9%) for 13 gaseous dimers and adducts, 0.31 eV (33%) for 9 gas reactions that each exchange two to four F for Cl (half of it from InF₃ alone) and 0.33 eV (35%) for 4 reactions that form gaseous acetylacetonates. In the first two groups its values mostly lie above the enthalpies. On r²SCAN+rVV10's structures the four shares were 4, 8, 50 and 52% in HSE06-D3(BJ); 11, 10, 39 and 46% in rev-vdW-DF2; 43, 42, 41 and 53% in RPBE; 4, 5, 35 and 24% in ωB97M-V.", "Energies are electronic ones, extrapolated to no smearing, with no zero-point, thermal or entropy terms and no spin–orbit coupling. They hold for this slab and coverage, and the slab's size wasn't varied for this case.", "These are differences between minima. No barrier was calculated, nor any decomposition of the ligands, and each gas is the one written molecule, though some would condense or form larger ones."], "values": [{"quantity": "energy to take up the last ligand from its acid", "definition": "[the surface with 2 OH on its La atom and 2 F fewer] + H₂O → [the surface with 3 OH on its La atom and 3 F fewer] + HF", "eV": {"r²SCAN+rVV10": 0.74, "HSE06-D3(BJ)": 0.68, "rev-vdW-DF2": 0.7, "RPBE": 0.79, "ωB97M-V": 0.71}, "agreement": "The 4 methods with dispersion agree on the sign, and span 0.06 eV, or 8% of r²SCAN+rVV10's value. RPBE, without dispersion, has the same sign as r²SCAN+rVV10."}, {"quantity": "energy for the atom to leave with its ligands", "definition": "[the surface with 3 OH on its La atom and 3 F fewer] → [the surface without its La atom and 3 F] + La(OH)₃", "eV": {"r²SCAN+rVV10": 6.53, "HSE06-D3(BJ)": 6.14, "rev-vdW-DF2": 5.58, "RPBE": 3.14, "ωB97M-V": 6.73}, "agreement": "The 4 methods with dispersion agree on the sign, and span 1.15 eV, or 18% of r²SCAN+rVV10's value. RPBE, without dispersion, has the same sign as r²SCAN+rVV10."}, {"quantity": "energy for the atom to leave as its plain halide", "definition": "[the starting surface] → [the surface without its La atom and 3 F] + LaF₃", "eV": {"r²SCAN+rVV10": 6.3, "HSE06-D3(BJ)": 5.88, "rev-vdW-DF2": 5.32, "RPBE": 3.04, "ωB97M-V": 6.5}, "agreement": "The 4 methods with dispersion agree on the sign, and span 1.18 eV, or 19% of r²SCAN+rVV10's value. RPBE, without dispersion, has the same sign as r²SCAN+rVV10."}, {"quantity": "energy of the whole removal from this site", "definition": "[the starting surface] + 3 H₂O → [the surface without its La atom and 3 F] + La(OH)₃ + 3 HF", "eV": {"r²SCAN+rVV10": 8.51, "HSE06-D3(BJ)": 7.97, "rev-vdW-DF2": 7.44, "RPBE": 5.27, "ωB97M-V": 8.58}, "agreement": "The 4 methods with dispersion agree on the sign, and span 1.14 eV, or 13% of r²SCAN+rVV10's value. RPBE, without dispersion, has the same sign as r²SCAN+rVV10."}, {"quantity": "energy of the whole removal from the bulk crystal", "definition": "[one La atom's share of the bulk crystal] + 3 H₂O → La(OH)₃ + 3 HF", "eV": {"r²SCAN+rVV10": 6.77, "HSE06-D3(BJ)": 6.5, "rev-vdW-DF2": 6.05, "RPBE": 4.61, "ωB97M-V": 6.81}, "agreement": "The 4 methods with dispersion agree on the sign, and span 0.76 eV, or 11% of r²SCAN+rVV10's value. RPBE, without dispersion, has the same sign as r²SCAN+rVV10."}], "states": {"about": "All of these are r²SCAN+rVV10's, unless a key names another method. An atom's number is its place in the cell, and a bonded neighbour is any atom within about 1.3 times the sum of the covalent radii. A slab's gap and edges are those of the whole thin slab at its k-points, surface states and underside included, so they aren't the material's own. Where a molecule has no bound empty level, its LUMO is a state of its box. The dipole is the whole cell's, and is positive where its positive end is on top. Numbers differ from state to state. Positions are those of the reacting atom, its ligands and their bonded neighbours, or of the atoms around a vacancy, with the vacuum along +z.", "each": [{"state": "the starting surface", "formula": "La₂₇F₈₁", "bonded_neighbours_Å": {"La27": "9 F at 2.37 to 2.97"}, "bonds_that_tie_it_to_the_surface_Å": {"La27": [2.37, 2.41, 2.42, 2.43, 2.48, 2.49, 2.51, 2.59, 2.97]}, "bader_charges_e": {"La27": 2.39}, "gap_eV": {"r²SCAN+rVV10": 6.93, "HSE06-D3(BJ)": 9.03}, "band_edges_from_the_vacuum_eV": {"r²SCAN+rVV10": {"highest_filled": -8.97, "lowest_empty": -2.04}, "HSE06-D3(BJ)": {"highest_filled": -10.04, "lowest_empty": -1.01}}, "dipole_e_Å": 0.01, "positions_Å": "La27 4.07 2.27 14.47; F65 6.55 1.16 13.26; F75 4.26 2.13 12.07; F83 3.93 4.47 13.26; F84 1.91 1.52 13.26; F85 4.13 0.00 13.67; F86 2.06 3.58 15.10; F87 6.19 3.58 14.66; F98 5.65 0.96 15.67; F99 2.54 0.83 15.67"}, {"state": "the surface with 2 OH on its La atom and 2 F fewer", "formula": "La₂₇H₂O₂F₇₉", "other_starts_relaxed_by_dft_lie_higher_by_eV": [0.0, 0.11, 0.11], "bonded_neighbours_Å": {"La27": "F97 2.42, F75 2.44, F83 2.45, F85 2.47, F87 2.49, F86 2.51, F84 2.68, O107 2.52, O109 2.76"}, "bonds_that_tie_it_to_the_surface_Å": {"La27": [2.42, 2.44, 2.45, 2.47, 2.49, 2.51, 2.68]}, "ligands'_bonds_to_metal_atoms_Å": ["OH: O107–La7 2.68, O107–La19 2.75, O107–La27 2.52", "OH: O109–La5 2.67, O109–La22 2.51, O109–La27 2.76"], "rise_from_its_starting_place_Å": 0.02, "bader_charges_e": {"La27": 2.37, "O107": -1.29, "O109": -1.29, "sum over the ligands": -1.49}, "gap_eV": {"r²SCAN+rVV10": 6.07, "HSE06-D3(BJ)": 7.57}, "dipole_e_Å": 0.37}, {"state": "the surface with 3 OH on its La atom and 3 F fewer", "formula": "La₂₇H₃O₃F₇₈", "other_starts_relaxed_by_dft_lie_higher_by_eV": [0.0, 0.0, 0.03], "bonded_neighbours_Å": {"La27": "F74 2.45, F82 2.46, F84 2.47, F86 2.49, F85 2.52, F83 2.65, O110 2.50, O108 2.52, O106 2.78"}, "bonds_that_tie_it_to_the_surface_Å": {"La27": [2.45, 2.46, 2.47, 2.49, 2.52, 2.65]}, "ligands'_bonds_to_metal_atoms_Å": ["OH: O106–La5 2.68, O106–La22 2.51, O106–La27 2.78", "OH: O108–La7 2.68, O108–La19 2.77, O108–La27 2.52", "OH: O110–La14 2.44, O110–La27 2.50"], "rise_from_its_starting_place_Å": 0.02, "bader_charges_e": {"La27": 2.36, "O106": -1.29, "O108": -1.29, "O110": -1.28, "sum over the ligands": -2.23}, "gap_eV": {"r²SCAN+rVV10": 5.68, "HSE06-D3(BJ)": 6.96}, "band_edges_from_the_vacuum_eV": {"r²SCAN+rVV10": {"highest_filled": -7.02, "lowest_empty": -1.34}, "HSE06-D3(BJ)": {"highest_filled": -7.88, "lowest_empty": -0.92}}, "dipole_e_Å": 0.54, "positions_Å": "La5 2.18 5.96 14.43; La7 6.13 -1.09 14.44; La14 2.23 -1.08 14.47; La19 8.27 2.29 14.50; La22 6.26 6.02 14.46; La27 4.06 2.43 14.49; F74 4.30 2.17 12.07; F82 3.74 4.49 13.19; F83 1.89 1.44 13.33; F84 4.20 0.09 13.70; F85 1.92 3.61 15.08; F86 6.22 3.59 14.03; O106 4.33 4.94 15.65; H107 4.28 5.11 16.60; O108 5.97 1.29 15.67; H109 5.93 1.19 16.63; O110 2.59 0.91 15.83; H111 2.84 0.72 16.74"}, {"state": "H₂O", "formula": "H₂O", "bonded_neighbours_Å": {"H1": "O2 0.96"}, "bader_charges_e": {"H1": 0.57, "O2": -1.14}}, {"state": "HF", "formula": "HF", "bonded_neighbours_Å": {"H1": "F2 0.92"}, "bader_charges_e": {"H1": 0.72, "F2": -0.72}}, {"state": "the surface without its La atom and 3 F", "formula": "La₂₆F₇₈", "other_starts_relaxed_by_dft_lie_higher_by_eV": [0.05, 0.15], "bonded_neighbours_Å": {"F82": "La15 2.37, La26 2.47, La14 2.67", "F73": "La25 2.37, La26 2.58, La24 2.66", "F81": "La5 2.45, La24 2.46, La22 2.61", "F94": "La7 2.43, La19 2.55, La25 2.61", "F84": "La19 2.33, La22 2.37", "F83": "La7 2.31, La14 2.42", "F95": "La14 2.32, La15 2.37", "La15": "8 F at 2.37 to 2.96"}, "gap_eV": {"r²SCAN+rVV10": 6.39, "HSE06-D3(BJ)": 8.53}, "dipole_e_Å": 0.2, "positions_Å": "La15 0.14 2.26 14.46; F73 4.30 2.24 11.92; F81 4.04 4.77 13.41; F82 2.01 1.29 13.35; F83 4.10 -0.75 15.29; F84 -5.83 3.83 15.07; F94 6.53 1.07 13.49; F95 1.17 0.60 15.81"}, {"state": "La(OH)₃", "formula": "LaH₃O₃", "bonded_neighbours_Å": {"La1": "O2 2.15, O6 2.15, O4 2.15"}, "bader_charges_e": {"La1": 2.19, "O2": -1.3, "O4": -1.3, "O6": -1.3}, "homo_lumo_gap_eV": {"r²SCAN+rVV10": 5.37, "HSE06-D3(BJ)": 5.97}, "positions_Å": "La1 8.68 8.42 8.83; O2 10.66 7.65 9.16; H3 11.53 7.24 9.16; O4 7.13 6.94 8.69; H5 6.52 6.23 8.48; O6 8.56 10.00 7.36; H7 8.55 10.58 6.60"}, {"state": "LaF₃", "formula": "LaF₃", "bonded_neighbours_Å": {"La1": "F2 2.10, F3 2.10, F4 2.10"}, "bader_charges_e": {"La1": 2.24, "F4": -0.75}}]}, "run_times": ["r²SCAN+rVV10 relaxation in our DFT code, with the learned potential PET-MAD choosing the steps, 15 runs (104 to 111 atoms): 36 to 232 s each on 16 vCPUs (AMD EPYC, Intel Xeon).", "r²SCAN+rVV10 single point in our DFT code, with a search for lower electronic states, 15 runs (104 to 111 atoms): 54 to 184 s each on 16 vCPUs (AMD EPYC, AMD EPYC 9755, Intel Xeon).", "search for low forms with the learned potential PET-MAD and D3(BJ), 9 runs (104 to 111 atoms): 1,490 to 3,701 s each on 16 vCPUs (AMD EPYC, Intel Xeon).", "search for low forms with the learned potential PET-MAD and D3(BJ) (108 atoms): 1,878 s on 32 vCPUs (AMD EPYC).", "rev-vdW-DF2 single point in our DFT code, with a search for lower electronic states, 5 runs (104 to 111 atoms): 42 to 152 s each on 16 vCPUs (AMD EPYC, Intel Xeon).", "RPBE single point in our DFT code, with a search for lower electronic states, 5 runs (104 to 111 atoms): 34 to 65 s each on 16 vCPUs (AMD EPYC, Intel Xeon).", "HSE06-D3(BJ) single point in our DFT code, with a search for lower electronic states, 4 runs (104 to 111 atoms): 15 to 17 s each on one H100.", "ωB97M-V single point in our DFT code, with a search for lower electronic states, 3 runs (104 to 108 atoms): 33 to 36 s each on one H200.", "ωB97M-V single point in our DFT code, with a search for lower electronic states, 2 runs (110 to 111 atoms): 39 to 43 s each on one H100.", "search for a molecule's low forms with the learned potential OrbMol-v2, 4 runs (2 to 7 atoms): 8 to 19 s each on 8 vCPUs (AMD EPYC).", "r²SCAN+rVV10 relaxation of a molecule in our DFT code, with the learned potential OrbMol-v2 choosing the steps, 4 runs (2 to 7 atoms): 12 to 43 s each on 16 vCPUs (AMD EPYC, Intel Xeon).", "r²SCAN+rVV10 single point of a molecule in our DFT code, with a search for lower electronic states, 4 runs (2 to 7 atoms): 30 to 62 s each on 8 vCPUs (AMD EPYC).", "rev-vdW-DF2 single point of a molecule in our DFT code, with a search for lower electronic states, 4 runs (2 to 7 atoms): 18 to 53 s each on 8 vCPUs (AMD EPYC).", "RPBE single point of a molecule in our DFT code, with a search for lower electronic states, 4 runs (2 to 7 atoms): 9 to 104 s each on 8 vCPUs (AMD EPYC, Intel Xeon).", "HSE06-D3(BJ) single point of a molecule in our DFT code, with a search for lower electronic states, 3 runs (2 to 4 atoms): 19 to 27 s each on 8 vCPUs (AMD EPYC).", "ωB97M-V single point of a molecule in our DFT code, with a search for lower electronic states, 3 runs (2 to 4 atoms): 66 to 84 s each on 8 vCPUs (AMD EPYC).", "HSE06-D3(BJ) single point of a molecule in our DFT code, with a search for lower electronic states (7 atoms): 10 s on one H100.", "ωB97M-V single point of a molecule in our DFT code, with a search for lower electronic states (7 atoms): 16 s on one H100.", "HSE06-D3(BJ) single point in our DFT code, with a search for lower electronic states (104 atoms): 16 s on one H200.", "r²SCAN+rVV10 single point of the bulk crystal in our DFT code, with a search for lower electronic states (24 atoms): 11 s on 16 vCPUs (AMD EPYC).", "rev-vdW-DF2 single point of the bulk crystal in our DFT code, with a search for lower electronic states (24 atoms): 9 s on 16 vCPUs (AMD EPYC).", "RPBE single point of the bulk crystal in our DFT code, with a search for lower electronic states (24 atoms): 9 s on 16 vCPUs (AMD EPYC).", "HSE06-D3(BJ) single point of the bulk crystal in our DFT code, with a search for lower electronic states (24 atoms): 364 s on 16 vCPUs (AMD EPYC).", "ωB97M-V single point of the bulk crystal in our DFT code, with a search for lower electronic states (24 atoms): 36 s on one H200."]}